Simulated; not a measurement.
{"material": "PbHf₀.₅Ti₀.₅O₃/CaZr₀.₇₅Hf₀.₂₅O₃ on PbHf₀.₅Ti₀.₅O₃(001)", "family": "junctions of perovskite oxides", "design": {"substrate": "PbHf0.5Ti0.5O3", "face": "001", "first": "PbHf0.5Ti0.5O3", "second": "CaZr0.75Hf0.25O3"}, "junction": "PbHf₀.₅Ti₀.₅O₃/CaZr₀.₇₅Hf₀.₂₅O₃ on PbHf₀.₅Ti₀.₅O₃(001)", "structure": "perovskite", "substrate": "PbHf₀.₅Ti₀.₅O₃", "face": "(001)", "method": {"program": "dft", "version": "0.2.0 for most permittivities and relaxations of superlattices", "settings": "PAW at 520 eV. Each layer is relaxed in r²SCAN as a strained bulk crystal. Its band edges are those of a dielectric-dependent hybrid, which is PBE0 with its share of exact exchange set once to the inverse of the layer's electronic permittivity in r²SCAN. r²SCAN adds the shifts from a finer k-mesh and from spin–orbit coupling. The potentials at the atoms of an r²SCAN superlattice line up the two layers, whose middles are held while the interfaces relax, and the barriers are the mean of its two interfaces'."}, "check_against_measurements": {"summary": "The barrier for holes was compared with five measured junctions (Schafranek et al., 2011; Treske et al., 2015; Baniecki et al., 2017; Kim et al., 2019; Hoffmann et al., 2026), which are too few for a verdict. Two of the five are photoemission values that their authors think 0.3 and 0.4 eV too small, and two more junctions were left out since laboratories disagree. Its mean error was 0.58 eV in a value, more than the measured values' mean size of 0.34 eV, and 0.43 eV in a change between two junctions, which beats predicting no change (0.73 eV) only through one of the five. Two barriers calculated as 1.1 eV were measured as 0.16 and 0.30 eV, and one calculated as −0.54 eV as 0.15 eV. HSE06, which hadn't been chosen beforehand, did better on the same five, with 0.37 eV in a value and 0.16 eV in a change. The barrier for electrons did worse than predicting no change, with a mean error of 1.2 eV on six junctions, whose values were derived from valence offsets and gaps, or from tunnelling fits that their authors call underestimates (Kim et al., 2017 and 2019; Cho et al., 2021). Alloys and the gaps are unchecked.", "properties": {"barrier for holes": {"bar": "missed, with too few cases, an error in a change of 0.43 eV, against a bar of 0.35 and 0.73 for predicting no change, and an error in a value of 0.58 eV, against a bar of 0.17", "least_change_taken_as_resolved": "0.75 eV"}}, "failed": {"barrier for electrons": "an error in a change of 0.83 eV, against a bar of 0.13 and 0.27 for predicting no change"}}, "warnings": "An alloy is one small ordered cell, the interfaces are undoped, and the atoms don't vibrate. Whether a layer could be grown, or would relax its strain, separate or take another structure, is untested. Each bulk layer keeps a centre of inversion, so a ferroelectric is calculated unpolarised. The superlattice's free planes can polarise. In five junctions with a titanate, barring their moves in the plane changed the r²SCAN line-up by up to 0.05 eV. Relaxed in the DFT code's r²SCAN, eleven alloys' lattice constants lay from 0.1% below to 0.8% above the interpolated ones, so an alloy's strains can be out by that much. Two B cations in equal amounts are in rock-salt order, whose gap may be far from a random alloy's. The layers share an AO plane at one interface and a BO₂ plane at the other, and the barriers are the mean of the two. Those planes leave no charge even where the cations' valences differ, so any electron gas is left out.", "definitions": "The barrier for electrons is the second layer's conduction edge less the first's, and that for holes is the first's valence edge less the second's. Of the four methods, the last is the result, and the only one that the check against measurements speaks of. The substrate only sets the lattice in the plane. Strain is positive under tension, against a lattice that in an alloy is interpolated linearly between calculated ones.", "barriers_from_the_first_layer_into_the_second_eV": {"r²SCAN": {"electrons": 1.408, "holes": 0.629}, "HSE06": {"electrons": 1.291, "holes": 0.941}, "dielectric-dependent hybrid": {"electrons": 1.607, "holes": 1.315}, "that hybrid with spin–orbit coupling": {"electrons": 1.654, "holes": 1.29}}, "calculated_alignment": "straddling (type I)", "layers": [{"material": "PbHf₀.₅Ti₀.₅O₃", "is_an_ordered_model_of_an_alloy": true, "strains_along_the_cell_vectors_in_the_plane_percent": [0.0, 0.0], "principal_strains_in_the_plane_percent": [0.0, 0.0], "strain_along_the_growth_percent": -0.2, "mean_bonds_A": {"Hf–O": 2.081, "Ti–O": 1.972}, "mean_B_O_B_angles_degrees": {"in the plane": 166.1, "across the plane": 164.0}, "electronic_permittivity_r2scan": 6.59, "share_of_exact_exchange": 0.152, "orbitals_of_the_edges_r2scan": {"valence": {"O 2p": 0.756, "Pb 6s": 0.239}, "conduction": {"O 2p": 0.011, "Hf 5d": 0.171, "Ti 3d": 0.789, "Pb 6p": 0.027}}, "gap_eV": {"r²SCAN": 2.512, "HSE06": 3.386, "dielectric-dependent hybrid": 3.323, "that hybrid with spin–orbit coupling": 3.279}, "structure_before_relaxing_A": {"symbols": ["O", "O", "O", "O", "O", "O", "O", "O", "O", "O", "O", "O", "Hf", "Ti", "Ti", "Hf", "Pb", "Pb", "Pb", "Pb"], "cell": [[5.689, 0.0, 0.0], [0.0, 5.689, 0.0], [0.0, 0.0, 8.046]], "positions": [[1.280025, 1.564475, -0.201137], [4.124525, 1.280025, 0.201137], [1.564475, 4.408975, -0.201137], [4.408975, 4.124525, 0.201137], [0.284469, 0.0, 2.0115], [2.560031, 2.8445, 2.0115], [1.280025, 1.564475, 4.224137], [4.124525, 1.280025, 3.821863], [1.564475, 4.408975, 4.224137], [4.408975, 4.124525, 3.821863], [-0.284469, 0.0, 6.0345], [3.128969, 2.8445, 6.0345], [0.0, 0.0, 0.0], [2.8445, 2.8445, 0.0], [0.0, 0.0, 4.023], [2.8445, 2.8445, 4.023], [2.8445, 0.0, 2.0115], [0.0, 2.8445, 2.0115], [2.8445, 0.0, 6.0345], [0.0, 2.8445, 6.0345]]}, "structure_after_relaxing_A": {"symbols": ["O", "O", "O", "O", "O", "O", "O", "O", "O", "O", "O", "O", "Hf", "Ti", "Ti", "Hf", "Pb", "Pb", "Pb", "Pb"], "cell": [[5.689, 0.0, 0.0], [0.0, 5.689, 0.0], [-0.022553, 0.0, 8.030297]], "positions": [[1.36097, 1.538021, 7.811075], [4.144676, 1.37769, 0.215646], [1.521771, 4.31131, 7.81465], [4.305477, 4.150979, 0.219222], [0.275411, 0.010045, 2.063815], [2.557813, 2.854545, 1.951334], [1.288899, 1.46681, 4.230794], [4.216746, 1.306479, 3.795927], [1.449701, 4.382521, 4.23437], [4.377548, 4.22219, 3.799502], [5.391036, -0.010045, 5.966482], [3.108635, 2.834455, 6.078963], [0.0, -0.0, -0.0], [2.8445, 2.8445, -0.0], [-0.011276, -0.0, 4.015148], [2.833224, 2.8445, 4.015148], [2.873501, -0.025236, 2.003128], [-0.040278, 2.819264, 2.01202], [2.792946, 0.025236, 6.027168], [0.017725, 2.869736, 6.018277]]}}, {"material": "CaZr₀.₇₅Hf₀.₂₅O₃", "is_an_ordered_model_of_an_alloy": true, "strains_along_the_cell_vectors_in_the_plane_percent": [0.44, 0.44], "principal_strains_in_the_plane_percent": [0.44, 0.44], "strain_along_the_growth_percent": -0.3, "mean_bonds_A": {"Zr–O": 2.102, "Hf–O": 2.088}, "mean_B_O_B_angles_degrees": {"in the plane": 146.9, "across the plane": 144.3}, "electronic_permittivity_r2scan": 4.22, "share_of_exact_exchange": 0.237, "orbitals_of_the_edges_r2scan": {"valence": {"O 2p": 0.989, "Zr 4p": 0.007}, "conduction": {"O 2p": 0.031, "Zr 4d": 0.84, "Hf 5d": 0.127}}, "gap_eV": {"r²SCAN": 4.549, "HSE06": 5.618, "dielectric-dependent hybrid": 6.245, "that hybrid with spin–orbit coupling": 6.223}, "structure_before_relaxing_A": {"symbols": ["O", "O", "O", "O", "O", "O", "O", "O", "O", "O", "O", "O", "Zr", "Zr", "Zr", "Hf", "Ca", "Ca", "Ca", "Ca"], "cell": [[5.689, 0.0, 0.0], [0.0, 5.689, 0.0], [0.0, 0.0, 7.988862]], "positions": [[1.280025, 1.564475, -0.199724], [4.124525, 1.280025, 0.199724], [1.564475, 4.408975, -0.199724], [4.408975, 4.124525, 0.199724], [0.284446, 0.0, 1.997215], [2.560054, 2.8445, 1.997215], [1.280025, 1.564475, 4.194155], [4.124525, 1.280025, 3.794707], [1.564475, 4.408975, 4.194155], [4.408975, 4.124525, 3.794707], [-0.284446, 0.0, 5.991646], [3.128946, 2.8445, 5.991646], [0.0, 0.0, 0.0], [2.8445, 2.8445, 0.0], [0.0, 0.0, 3.994431], [2.8445, 2.8445, 3.994431], [2.8445, 0.0, 1.997215], [0.0, 2.8445, 1.997215], [2.8445, 0.0, 5.991646], [0.0, 2.8445, 5.991646]]}, "structure_after_relaxing_A": {"symbols": ["O", "O", "O", "O", "O", "O", "O", "O", "O", "O", "O", "O", "Zr", "Zr", "Zr", "Hf", "Ca", "Ca", "Ca", "Ca"], "cell": [[5.689, 0.0, 0.0], [-0.0, 5.689, 0.0], [0.00183, 0.006586, 7.985983]], "positions": [[1.135509, 1.716461, 7.536875], [3.978431, 1.135356, 0.446988], [1.712399, 4.56023, 7.538996], [4.555321, 3.979125, 0.449108], [0.60535, 0.230458, 1.997564], [2.245384, 3.070074, 2.00602], [1.152634, 1.706983, 4.436131], [3.983147, 1.153561, 3.550515], [1.707683, 4.542025, 4.435468], [4.538197, 3.988604, 3.549852], [5.08548, -0.223871, 5.988419], [3.445446, 2.625512, 5.979964], [-0.0, 0.0, -0.0], [2.8445, 2.8445, -0.0], [0.000915, 0.003293, 3.992992], [2.845415, 2.847793, 3.992992], [2.905249, -0.258466, 2.003662], [-0.059487, 2.588208, 2.002539], [2.785581, 0.265052, 5.982321], [0.061317, 3.107379, 5.983444]]}}], "superlattice": {"thicknesses_A": {"CaZr₀.₇₅Hf₀.₂₅O₃": 22.0, "PbHf₀.₅Ti₀.₅O₃": 26.1}, "atoms_held": [1, 3, 6, 8, 11, 14, 17, 20, 23, 26, 29, 31, 34, 36, 39, 42, 45, 48, 51, 53, 56, 59, 63, 66, 70, 73, 76, 79, 82, 85, 89, 92, 95, 98, 102, 105, 108, 111, 115, 118], "structure_before_relaxing_A": {"symbols": ["O", "O", "O", "O", "O", "O", "O", "O", "O", "O", "O", "O", "O", "O", "O", "O", "O", "O", "O", "O", "O", "O", "O", "O", "O", "O", "O", "O", "O", "O", "O", "O", "O", "Zr", "Zr", "Zr", "Zr", "Zr", "Zr", "Zr", "Zr", "Hf", "Hf", "Hf", "Ca", "Ca", "Ca", "Ca", "Ca", "Ca", "Ca", "Ca", "Ca", "Ca", "Ca", "O", "O", "O", "O", "O", "O", "O", "O", "O", "O", "O", "O", "O", "O", "O", "O", "O", "O", "O", "O", "O", "O", "O", "O", "O", "O", "O", "O", "O", "O", "O", "O", "O", "O", "O", "O", "O", "O", "O", "Hf", "Hf", "Hf", "Ti", "Ti", "Ti", "Ti", "Ti", "Ti", "Ti", "Hf", "Hf", "Hf", "Pb", "Pb", "Pb", "Pb", "Pb", "Pb", "Pb", "Pb", "Pb", "Pb", "Pb", "Pb", "Pb"], "cell": [[5.689, 0.0, 0.0], [-0.0, 5.689, 0.0], [-0.068265, 0.018112, 48.059918]], "positions": [[1.065414, 1.727986, 47.61081], [1.135509, 1.716461, 7.536875], [1.137339, 1.723047, 15.522858], [3.980261, 1.141942, 8.432971], [3.982091, 1.148528, 16.418954], [1.642304, 4.571755, 47.612931], [1.712399, 4.56023, 7.538996], [1.714229, 4.566816, 15.524979], [4.557151, 3.985711, 8.435091], [4.558981, 3.992297, 16.421074], [0.60535, 0.230458, 1.997564], [0.60718, 0.237044, 9.983547], [0.60901, 0.24363, 17.96953], [2.245384, 3.070074, 2.00602], [2.247214, 3.07666, 9.992003], [2.249044, 3.083246, 17.977986], [1.152634, 1.706983, 4.436131], [1.154464, 1.713569, 12.422114], [1.156294, 1.720155, 20.408097], [3.983147, 1.153561, 3.550515], [3.984977, 1.160147, 11.536498], [3.986807, 1.166733, 19.522481], [1.707683, 4.542025, 4.435468], [1.709513, 4.548611, 12.421451], [1.711343, 4.555197, 20.407434], [4.538197, 3.988604, 3.549852], [4.540027, 3.99519, 11.535835], [4.541857, 4.001776, 19.521818], [5.08548, 5.465129, 5.988419], [5.08731, 5.471715, 13.974402], [3.445446, 2.625512, 5.979964], [3.447276, 2.632098, 13.965947], [3.449106, 2.638684, 21.95193], [-0.0, -0.0, -0.0], [0.00183, 0.006586, 7.985983], [0.00366, 0.013172, 15.971966], [2.84633, 2.851086, 7.985983], [2.84816, 2.857672, 15.971966], [0.000915, 0.003293, 3.992992], [0.002745, 0.009879, 11.978975], [0.004575, 0.016465, 19.964958], [2.845415, 2.847793, 3.992992], [2.847245, 2.854379, 11.978975], [2.849075, 2.860965, 19.964958], [2.905249, 5.430534, 2.003662], [2.907079, 5.43712, 9.989645], [2.908909, 5.443706, 17.975628], [5.629513, 2.588208, 2.002539], [5.631343, 2.594794, 9.988522], [5.633173, 2.60138, 17.974505], [2.785581, 0.265052, 5.982321], [2.787411, 0.271638, 13.968304], [0.061317, 3.107379, 5.983444], [0.063147, 3.113965, 13.969427], [0.064977, 3.120551, 21.95541], [1.382917, 1.556133, 23.749806], [1.360364, 1.556133, 31.780103], [1.337811, 1.556133, 39.8104], [4.14407, 1.395802, 24.184674], [4.121517, 1.395802, 32.214971], [4.098964, 1.395802, 40.245268], [4.144676, 1.37769, 0.215646], [1.543718, 4.329422, 23.753381], [1.521165, 4.329422, 31.783678], [1.498612, 4.329422, 39.813975], [4.304871, 4.169091, 24.18825], [4.282318, 4.169091, 32.218547], [4.259765, 4.169091, 40.248844], [4.305477, 4.150979, 0.219222], [0.274805, 0.028157, 26.032843], [0.252252, 0.028157, 34.06314], [0.229699, 0.028157, 42.093437], [2.557207, 2.872656, 25.920362], [2.534654, 2.872656, 33.950659], [2.512101, 2.872656, 41.980956], [1.288293, 1.484922, 28.199822], [1.26574, 1.484922, 36.230119], [1.243187, 1.484921, 44.260416], [4.21614, 1.32459, 27.764955], [4.193587, 1.32459, 35.795252], [4.171034, 1.32459, 43.825549], [1.449095, 4.400632, 28.203398], [1.426542, 4.400632, 36.233695], [1.403989, 4.400632, 44.263992], [4.376942, 4.240302, 27.76853], [4.354389, 4.240302, 35.798827], [4.331836, 4.240302, 43.829124], [5.412983, 5.697067, 21.905213], [5.39043, 5.697066, 29.93551], [5.367877, 5.697067, 37.965807], [5.345324, 5.697067, 45.996104], [3.108029, 2.852566, 30.047991], [3.085476, 2.852566, 38.078288], [3.062923, 2.852566, 46.108585], [-0.000606, 0.018112, 23.969028], [-0.023159, 0.018112, 31.999325], [-0.045712, 0.018112, 40.029622], [2.843894, 2.862612, 23.969028], [2.821341, 2.862612, 31.999325], [2.798788, 2.862612, 40.029622], [2.8445, 2.8445, 0.0], [-0.011882, 0.018112, 27.984176], [-0.034435, 0.018112, 36.014473], [-0.056988, 0.018112, 44.04477], [2.832618, 2.862611, 27.984176], [2.810065, 2.862612, 36.014473], [2.787512, 2.862612, 44.04477], [2.872895, 5.681876, 25.972156], [2.850342, 5.681876, 34.002453], [2.827789, 5.681876, 42.03275], [5.648116, 2.837376, 25.981048], [5.625563, 2.837376, 34.011345], [5.60301, 2.837376, 42.041642], [2.814893, 0.043348, 21.965899], [2.79234, 0.043348, 29.996196], [2.769787, 0.043348, 38.026493], [2.747234, 0.043348, 46.05679], [0.017119, 2.887847, 29.987305], [-0.005434, 2.887847, 38.017602], [-0.027987, 2.887848, 46.047899]]}, "structure_after_relaxing_A": {"symbols": ["O", "O", "O", "O", "O", "O", "O", "O", "O", "O", "O", "O", "O", "O", "O", "O", "O", "O", "O", "O", "O", "O", "O", "O", "O", "O", "O", "O", "O", "O", "O", "O", "O", "Zr", "Zr", "Zr", "Zr", "Zr", "Zr", "Zr", "Zr", "Hf", "Hf", "Hf", "Ca", "Ca", "Ca", "Ca", "Ca", "Ca", "Ca", "Ca", "Ca", "Ca", "Ca", "O", "O", "O", "O", "O", "O", "O", "O", "O", "O", "O", "O", "O", "O", "O", "O", "O", "O", "O", "O", "O", "O", "O", "O", "O", "O", "O", "O", "O", "O", "O", "O", "O", "O", "O", "O", "O", "O", "O", "Hf", "Hf", "Hf", "Ti", "Ti", "Ti", "Ti", "Ti", "Ti", "Ti", "Hf", "Hf", "Hf", "Pb", "Pb", "Pb", "Pb", "Pb", "Pb", "Pb", "Pb", "Pb", "Pb", "Pb", "Pb", "Pb"], "cell": [[5.689, 0.0, 0.0], [0.0, 5.689, 0.0], [-0.068265, 0.018112, 48.059918]], "positions": [[1.17406, 1.76868, 47.895267], [1.135509, 1.716461, 7.536875], [1.140705, 1.717671, 15.499239], [3.980261, 1.141942, 8.432971], [3.97305, 1.144027, 16.415431], [1.634089, 4.538927, 47.925898], [1.712399, 4.56023, 7.538996], [1.708344, 4.564345, 15.530133], [4.557151, 3.985711, 8.435091], [4.555237, 3.995838, 16.427366], [0.539938, 0.240259, 2.016893], [0.60718, 0.237044, 9.983547], [0.603784, 0.27768, 17.953901], [2.32722, 3.019167, 1.974871], [2.247214, 3.07666, 9.992003], [2.248212, 3.057376, 17.967157], [1.1568, 1.686754, 4.438507], [1.154464, 1.713569, 12.422114], [1.055662, 1.818344, 20.371458], [3.938391, 1.101129, 3.560386], [3.984977, 1.160147, 11.536498], [3.977646, 1.200575, 19.530657], [1.699316, 4.518163, 4.402311], [1.709513, 4.548611, 12.421451], [1.714402, 4.593125, 20.229448], [4.569309, 3.940942, 3.56187], [4.540027, 3.99519, 11.535835], [4.491286, 4.050623, 19.53434], [5.076253, 5.457253, 5.993106], [5.08731, 5.471715, 13.974402], [3.448011, 2.61952, 5.975921], [3.447276, 2.632098, 13.965947], [3.310736, 2.849343, 22.011405], [-0.001495, -0.068628, 0.055984], [0.00183, 0.006586, 7.985983], [-0.003308, 0.022901, 15.962991], [2.84633, 2.851086, 7.985983], [2.846359, 2.854408, 15.965573], [-0.026645, 0.001692, 4.006093], [0.002745, 0.009879, 11.978975], [0.007216, 0.027407, 19.923512], [2.86162, 2.833976, 3.996786], [2.847245, 2.854379, 11.978975], [2.805821, 2.848226, 19.950278], [2.856006, 5.424842, 1.932719], [2.907079, 5.43712, 9.989645], [2.895652, 5.429537, 17.982438], [5.638839, 2.61182, 1.927539], [5.631343, 2.594794, 9.988522], [5.620433, 2.628532, 18.004176], [2.771197, 0.258169, 5.959972], [2.787411, 0.271638, 13.968304], [0.06746, 3.102735, 5.968552], [0.063147, 3.113965, 13.969427], [0.027685, 3.082477, 22.090055], [1.300632, 1.62802, 23.635541], [1.360364, 1.556133, 31.780103], [1.413901, 1.521021, 39.845178], [4.082224, 1.320205, 24.152142], [4.121517, 1.395802, 32.214971], [4.219448, 1.552992, 40.230306], [4.032589, 1.347737, 0.391694], [1.55584, 4.32139, 23.723899], [1.521165, 4.329422, 31.783678], [1.423246, 4.292311, 39.809353], [4.370627, 4.092205, 24.189349], [4.282318, 4.169091, 32.218547], [4.132419, 4.331077, 40.213097], [4.401959, 4.106542, 0.434746], [0.241716, -0.076726, 26.030896], [0.252252, 0.028157, 34.06314], [0.191769, 0.136031, 42.099726], [2.595935, 2.743921, 25.910276], [2.534654, 2.872656, 33.950659], [2.556754, 3.004753, 42.005737], [1.359711, 1.389419, 28.186524], [1.26574, 1.484922, 36.230119], [1.265872, 1.533642, 44.226902], [4.231885, 1.310962, 27.799904], [4.193587, 1.32459, 35.795252], [4.281462, 1.485663, 43.873071], [1.377151, 4.304594, 28.19346], [1.426542, 4.400632, 36.233695], [1.388739, 4.44575, 44.239725], [4.365775, 4.231955, 27.796461], [4.354389, 4.240302, 35.798827], [4.24439, 4.400785, 43.888266], [5.330373, 5.48073, 21.976301], [5.401357, 5.634954, 29.938418], [5.367877, 5.697067, 37.965807], [5.409887, 5.860126, 46.029774], [3.099787, 2.777533, 30.043444], [3.085476, 2.852566, 38.078288], [3.02414, 3.010396, 46.159722], [0.017726, 0.106733, 23.972469], [-0.023159, 0.018112, 31.999325], [-0.048341, -0.001505, 40.023079], [2.884171, 2.941853, 23.912697], [2.821341, 2.862612, 31.999325], [2.816084, 2.840918, 40.028407], [2.794534, 2.77566, 0.120177], [-0.000296, 0.084142, 27.998198], [-0.034435, 0.018112, 36.014473], [-0.059348, -0.02501, 44.052376], [2.840472, 2.926383, 27.974117], [2.810065, 2.862612, 36.014473], [2.799961, 2.82453, 44.084108], [2.905606, 5.92112, 25.993493], [2.850342, 5.681876, 34.002453], [2.812056, 5.496474, 42.029548], [5.682555, 3.083758, 26.002052], [5.625563, 2.837376, 34.011345], [5.638745, 2.651853, 42.072785], [2.829459, 0.14445, 22.022036], [2.806802, 0.187117, 30.005438], [2.769787, 0.043348, 38.026493], [2.737554, -0.178969, 46.066926], [0.016171, 3.029365, 29.979419], [-0.005434, 2.887847, 38.017602], [-0.044891, 2.6618, 46.019066]]}}, "run_times": ["r²SCAN relaxation of a strained layer in the DFT code, 4 runs (20 atoms): 55 to 155 s each on 16 vCPUs (AMD EPYC, Intel Xeon).", "r²SCAN bands and permittivity of a strained layer in the DFT code, 2 runs (20 atoms): 95 to 134 s each on 16 vCPUs (AMD EPYC).", "r²SCAN, HSE06, dielectric-dependent hybrid and spin–orbit levels of a strained layer in the DFT code, 2 runs (20 atoms): 153 to 316 s each on 16 vCPUs (AMD EPYC, Intel Xeon).", "r²SCAN relaxation of the superlattice (120 atoms): 485 s on 16 vCPUs (Intel Xeon)."]}